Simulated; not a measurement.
{"formula": "CaLaRhGe2", "space_group": "C2/m", "property": "band gap", "method": {"name": "HSE06, without phonons or spin–orbit coupling", "program": "dft", "known_error": "In our tests HSE06 closed several narrow gaps, of up to 0.3 eV, and an optical one of 0.75 eV. A zero can also be false where the real crystal has a lower symmetry."}, "values": {"band_gap_eV": 0.0}, "structure": {"cell": {"a": 11.161, "b": 4.24, "c": 11.194, "beta": 118.17}, "sites": [["Ca", "4i", 0.2034, 0, 0.1496], ["La", "4i", 0.4071, 0, 0.6137], ["Rh", "4i", 0.0669, 0, 0.8145], ["Ge", "4i", 0.1168, 0, 0.6142], ["Ge", "4i", 0.4467, 0, 0.0757]], "relaxed_in": "r²SCAN", "starting_structure": "a calculated one from the Open Quantum Materials Database"}, "ground_state": {"method": "r²SCAN", "program": "dft", "energy_above_hull_meV_per_atom": 103, "band_gap_eV": 0.0, "magnetic_order": "none"}, "run_times": {"this_property": ["HSE06 single point with band energies (10 atoms, 100 k-points, bands at 8 k-points): 26 s on 16 vCPUs (AMD EPYC)."]}}